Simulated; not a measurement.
{"what": "The least recoil energy that knocks Br off a surface, as in sputtering and in the ion step of plasma atomic layer etching", "surface": "bare Cu(111), then modified (added Br: 12 in the cell, or 18.2 per nm²)", "kick": "It's given to the Br atom, along the outward normal.", "series": "Other records change the material, its ending, the modifier, its coverage, the kicked atoms or the angle.", "method": "Born–Oppenheimer molecular dynamics in plane-wave PAW DFT, with r²SCAN in VASP, a cutoff of 400 eV and no dipole correction. It has a shifted 2×2 mesh, Gaussian smearing of 0.2 eV, whose free energy it follows, and the PAW files Br and Cu.", "search": "The kicked atoms are given one common velocity, and the rest start still, at 0 K. Velocity Verlet moves them on VASP's forces, with no thermostat and a time step that keeps each move under about 0.1 Å. As bonds stretch, the electrons are solved again from spin-polarised starts, and a lower state is taken. A trial near the threshold then goes back to about where that state became the lower. The energy that it still gains is added to the outward motion of the kicked atoms and their ligands. A trial ends once the leading atom has turned back, or has come clear, with whatever it carries, by 2.5 Å more than the covalent radii's sum and at least 4 Å, or by 0.8 Å less once it's over the whole slab and pulled by under 0.2 eV/Å. One that does neither in 1.6 ps or 700 steps, or that nears the slab's next image, counts as not leaving. One that is clear counts as leaving if it has energy to spare. That is its kinetic energy along the normal, less the binding that remains and the numerical drift of the total energy, of which a hot molecule, or one with atoms that weren't kicked, is charged only its rise's share. The binding comes from the slab and the fragment calculated apart, each neutral and as it stands. Kicks are tried until one that takes it off and one that doesn't lie within 6%. That assumes that a stronger kick never does less, which can fail where the atom runs into others or can take them with it. Where that seemed likely, a weaker kick was tried too.", "limits": "This is one site and one direction, and counts only the first flight. What leaves is taken to be neutral, and the electrons stay in their lowest state that was found. Their total spin is free to change, which a real flight may be too quick for, and would then cost more. There are no vibrations, which would spread the threshold, and no spin–orbit coupling, which would lower it for a heavy open-shell atom. It isn't the ion energy at which sputtering begins, since an ion passes on only part of its energy, and that has to be turned outwards.", "check_against_measurements": "Three thresholds in r²SCAN were checked against electron-beam damage. A threshold's largest part is the energy to free an atom, which was checked by 24 elements' cohesive energies, without zero-point or spin–orbit terms. In r²SCAN those are a mean of 0.36 eV (6%) off, and the differences between elements 0.51 eV (25%), of which 94% have the right sign. The three thresholds meet the marks that were set beforehand, but those differences miss theirs, of 20%, so a comparison between elemental solids is rough. Its bonds to other elements weren't checked.", "slab": "Cu₆₀Br₁₂, over 66 Å². The slab was cut from the bulk crystal, with 5 atomic layers. The lowest 2 are held at the bulk's places. The modified layer is the lowest, in r²SCAN+rVV10 in our DFT code, of those that learned potentials proposed after 17,843 trial structures. A plasma leaves a layer that is less ordered, and often thicker. Its lattice is r²SCAN+rVV10's, from our DFT code. Its free atoms were relaxed in r²SCAN in VASP, to a largest force of 0.04 eV/Å.", "threshold_in_r²SCAN": {"no_threshold": "A kick of 4.399 eV lifted a chain or cluster that spans the cell. Every cell is kicked alike, so a lone recoil wouldn't do that, and this cell is too small to give its threshold."}, "the_kicked_atoms": {"about": "In r²SCAN, before the kick. Bonds are judged by distance, up to 1.25 times the covalent radii's sum, but none is counted between a compound's cations, and only one for an H on a non-metal. Bader's charges scatter by about 0.1 e between like atoms.", "kicked_mass_Da": 79.9, "depth_of_the_Br_under_the_highest_atom_Å": 0.0, "bonds_to_the_rest_Å": {"Br–Cu": [2.33, 2.4]}, "Bader_charges_e": {"the_kicked_Br": -0.42, "mean_of_the_atoms_that_hold_it": {"Cu": 0.63}}}, "trials_in_r²SCAN": [{"kick_eV": 4.399, "outcome": "the Br lifted a chain or cluster that spans the cell", "after_fs": 1022, "steps_calculated": 205, "highest_rise_Å": 4.99, "drift_of_the_total_energy_%_of_the_kick": -8.1}], "tests_of_the_method": {"The frozen removal energy in r²SCAN on a shifted 4×4 mesh": {"eV": 2.96, "difference_eV": 0.03, "difference_%": 1.1}}, "structure": {"about": "In Å, with atoms counted from 0.", "cell": [[8.721, 0.0, 0.0], [-4.36, 7.553, 0.0], [0.0, 0.0, 28.1]], "symbols": ["Cu", "Cu", "Cu", "Cu", "Cu", "Cu", "Cu", "Cu", "Cu", "Cu", "Cu", "Cu", "Cu", "Cu", "Cu", "Cu", "Cu", "Cu", "Cu", "Cu", "Cu", "Cu", "Cu", "Cu", "Cu", "Cu", "Cu", "Cu", "Cu", "Cu", "Cu", "Cu", "Cu", "Cu", "Cu", "Cu", "Cu", "Cu", "Cu", "Cu", "Cu", "Cu", "Br", "Br", "Cu", "Cu", "Cu", "Cu", "Cu", "Cu", "Cu", "Cu", "Cu", "Cu", "Cu", "Cu", "Cu", "Cu", "Cu", "Cu", "Cu", "Cu", "Br", "Br", "Br", "Br", "Br", "Br", "Br", "Br", "Br", "Br"], "positions": [[-1.454, 2.518, 2.0], [-1.454, 5.035, 2.0], [-3.634, 6.294, 2.0], [0.727, 1.259, 2.0], [0.727, 3.776, 2.0], [2.907, 0.0, 2.0], [2.907, 2.518, 2.0], [2.907, 5.035, 2.0], [0.727, 6.294, 2.0], [5.087, 1.259, 2.0], [5.087, 3.776, 2.0], [7.267, 0.0, 2.0], [-0.727, 1.259, 4.056], [-0.727, 3.776, 4.056], [-2.907, 5.035, 4.056], [1.454, 0.0, 4.056], [1.454, 2.518, 4.056], [-0.727, 6.294, 4.056], [3.634, 1.259, 4.056], [3.634, 3.776, 4.056], [1.454, 5.035, 4.056], [5.814, 0.0, 4.056], [5.814, 2.518, 4.056], [3.634, 6.294, 4.056], [0.0, -0.015, 6.09], [-0.016, 2.505, 6.102], [2.182, 1.257, 6.121], [4.36, 0.002, 6.122], [4.367, 2.518, 6.137], [6.539, 1.263, 6.117], [-3.63, 6.244, 8.154], [0.712, 1.259, 8.125], [2.899, -0.016, 8.17], [0.731, 6.265, 8.137], [5.096, 1.277, 8.19], [7.284, -0.015, 8.131], [-2.835, 5.002, 10.433], [1.275, -0.013, 10.15], [-1.325, 9.666, 14.953], [0.731, 7.389, 14.866], [5.918, -0.006, 10.158], [3.637, 6.141, 10.129], [5.512, -5.279, 11.233], [0.854, 9.567, 15.962], [-2.196, 3.773, 6.128], [-2.176, 6.287, 6.126], [-0.01, 5.037, 6.119], [2.17, 3.764, 6.107], [2.184, 6.281, 6.11], [4.364, 5.024, 6.116], [-5.826, 10.082, 8.219], [-1.461, 5.019, 8.226], [0.71, 3.759, 8.131], [-1.452, 10.068, 8.186], [2.883, 4.965, 8.15], [5.066, 3.778, 8.337], [-5.128, 8.813, 10.215], [-0.598, 3.85, 10.241], [-3.908, 12.43, 15.376], [1.57, 11.301, 14.345], [3.558, 3.629, 10.411], [1.453, 10.086, 10.327], [3.921, 3.426, 12.913], [3.061, 12.057, 12.506], [1.597, 5.345, 11.138], [-6.112, 12.497, 16.144], [-3.928, 6.56, 12.207], [-1.875, 13.576, 15.401], [3.599, 0.21, 10.552], [2.117, 8.735, 12.3], [-1.325, 7.563, 13.896], [-3.552, 10.089, 15.384]], "held_atoms": [0, 1, 2, 3, 4, 5, 6, 7, 8, 9, 10, 11, 12, 13, 14, 15, 16, 17, 18, 19, 20, 21, 22, 23], "kicked_atoms": [65], "direction_of_the_kick": [0, 0, 1], "moves_of_over_0.2_Å_by_the_end_of_the_trial_at_4.399_eV": {"Cu 30": [-0.21, -0.01, 0.0], "Cu 32": [-0.18, -0.04, 0.12], "Cu 36": [-0.28, -0.06, -0.09], "Cu 37": [-0.32, -0.03, 0.14], "Cu 38": [0.21, -0.96, 2.24], "Cu 39": [0.06, 1.34, 4.05], "Cu 40": [-0.38, -0.08, 0.05], "Cu 41": [-0.24, -0.04, 0.04], "Br 42": [-0.59, -0.34, 0.43], "Br 43": [0.24, -0.21, 0.89], "Cu 51": [-0.19, -0.08, 0.01], "Cu 52": [-0.14, -0.03, 0.17], "Cu 55": [-0.15, -0.06, -0.18], "Cu 56": [-0.41, -0.12, 0.09], "Cu 57": [-0.48, -0.22, 0.27], "Cu 58": [3.37, 2.3, 4.55], "Cu 59": [-0.21, -0.61, -1.8], "Cu 61": [-0.23, -0.07, -0.23], "Br 62": [-0.5, -0.5, -0.13], "Br 63": [0.17, -0.03, 0.46], "Br 64": [-0.27, -0.56, -0.57], "Br 65": [7.72, 1.5, 4.42], "Br 66": [-0.24, -0.45, 0.07], "Br 67": [-0.17, 2.65, 5.07], "Br 68": [-0.35, -0.39, 0.2], "Br 69": [-0.37, -0.55, 0.19], "Br 70": [0.66, -0.55, 4.75], "Br 71": [0.68, -0.32, 0.96]}}, "run_times": ["r²SCAN relaxation in VASP, 2 runs (72 atoms): 1,154 to 4,099 s each on 32 vCPUs (AMD EPYC, Intel Xeon).", "single point in VASP (r²SCAN), 4 runs (71 to 72 atoms): 787 to 2,591 s each on 32 vCPUs (AMD EPYC, Intel Xeon).", "single points of a free atom or molecule in VASP, in several spin states (r²SCAN) (1 atoms): 54 s on 16 vCPUs (AMD EPYC).", "a leg of a r²SCAN trajectory in VASP, 14 runs (72 atoms): 1,652 to 10,919 s each on 32 vCPUs (AMD EPYC, Intel Xeon).", "single points in VASP (r²SCAN, r²SCAN+rVV10, PBEsol, RPBE), 2 runs (71 to 72 atoms): 1,262 to 2,665 s each on 32 vCPUs (AMD EPYC, Intel Xeon).", "single points of a free atom or molecule in VASP, in several spin states (r²SCAN, r²SCAN+rVV10, PBEsol, RPBE) (1 atoms): 83 s on 16 vCPUs (AMD EPYC).", "r²SCAN single point in VASP, with Bader's charges by critic2 (72 atoms): 877 s on 32 vCPUs (AMD EPYC)."]}